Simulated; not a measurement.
{"formula": "Gd2ZnGa3", "space_group": "Cm", "property": "electric field gradients and quadrupole couplings", "method": {"name": "r²SCAN", "program": "dft", "known_error": "In our tests on 74 crystals, none a known magnet or with a U, 83 quadrupole couplings lay typically 10% from the measured ones, but small ones can be far off, and in four salts with nearly degenerate d orbitals Fe's Mössbauer splittings were mostly 1.6 to 3 times too large."}, "notes": ["The gradients are for atoms at rest. Vzz is the tensor's principal value of largest size. A coupling is the size of eQVzz/h, for the isotope's tabulated quadrupole moment Q (Stone, IAEA, INDC(NDS)-0833, 2021). A site's number counts its element's sites in the structure's order.", "Spin–orbit coupling is left out, which can move the gradients at and beside Gd. In our tests it moved some heavy elements' by next to nothing, and Bi's in Bi₂Se₃ by over half.", "The gradient at Gd1 and Gd2 is less sure than the known error says: in our tests on three metals, Gd's was 0.4 to 1.6 times the measured one.", "The gradients are those of the magnetic state, whose order, uneven filling of the orbitals or slight distortion can give a site a gradient or an asymmetry that the structure's symmetry forbids. Where it makes a site's atoms differ, the largest is given. An NQR line leaves out the hyperfine field of that order, which would split it.", "The remaining notes are on the crystal's structure and ground state.", "r²SCAN can choose the wrong magnetic order in a metal."], "caution": "Some of these results are doubtful; see the notes after them.", "values": {"sites": {"Gd1": {"Vzz_1e21_V_per_m2": -3.95, "asymmetry": 0.62, "isotope": "155Gd", "quadrupole_coupling_size_MHz": 121, "highest_NQR_line_MHz": 64.4}, "Gd2": {"Vzz_1e21_V_per_m2": 3.89, "asymmetry": 0.67, "isotope": "155Gd", "quadrupole_coupling_size_MHz": 120, "highest_NQR_line_MHz": 64.0}, "Zn": {"Vzz_1e21_V_per_m2": 3.0, "asymmetry": 0.11, "isotope": "67Zn", "quadrupole_coupling_size_MHz": 8.84, "highest_NQR_line_MHz": 2.64}, "Ga1": {"Vzz_1e21_V_per_m2": 2.41, "asymmetry": 0.96, "Vzz_axis": "at 69° to its shortest bond (to Ga)", "isotope": "69Ga", "quadrupole_coupling_size_MHz": 9.96, "highest_NQR_line_MHz": 5.69}, "Ga2": {"Vzz_1e21_V_per_m2": 3.22, "asymmetry": 0.83, "Vzz_axis": "at 82° to its shortest bond (to Ga)", "isotope": "69Ga", "quadrupole_coupling_size_MHz": 13.3, "highest_NQR_line_MHz": 7.39}, "Ga3": {"Vzz_1e21_V_per_m2": 6.09, "asymmetry": 0.53, "Vzz_axis": "at 77° to its shortest bond (to Zn)", "isotope": "69Ga", "quadrupole_coupling_size_MHz": 25.2, "highest_NQR_line_MHz": 13.2}}}, "structure": {"cell": {"a": 10.523, "b": 4.371, "c": 7.265, "beta": 133.5}, "sites": [["Gd", "2a", 0, 0, 0], ["Gd", "2a", 0.0827, 0, 0.5836], ["Zn", "2a", 0.3746, 0, 0.1801], ["Ga", "2a", 0.3792, 0, 0.5795], ["Ga", "2a", 0.6998, 0, 0.4039], ["Ga", "2a", 0.7066, 0, 1.0049]], "relaxed_in": "r²SCAN", "starting_structure": "a calculated one, made by putting other elements into a structure from the Materials Project or the Crystallography Open Database and relaxing it with the learned potential PET-OMat"}, "ground_state": {"method": "r²SCAN", "program": "dft", "energy_above_hull_meV_per_atom": 16, "magnetic_order": "ferromagnetic"}, "notes_on_the_results": {"notes": ["By Löwdin's projections, Ga1's p orbital along the axis of Vzz holds 0.78 electrons, and the two across it 0.81 each on average; Ga2's p orbital along the axis of Vzz holds 0.78 electrons, and the two across it 0.83 each on average; Ga3's p orbital along the axis of Vzz holds 0.73 electrons, and the two across it 0.94 each on average. These counts move charge from anions to cations, so they compare only between sites with like neighbours, and to about 0.03 electron. In our tests such counts followed large changes of a gradient, but not always those of about 10%.", "At Gd1, Gd2 and Zn, a coarser mesh of k-points may change the gradient by up to a quarter, or by 0.04 × 10²¹ V/m² where it is small.", "Where the asymmetry is near 1, Vzz's sign and axis say little."]}, "run_times": {"this_property": ["r²SCAN single point with electric field gradients, 2 runs (6 atoms, spin-polarised): 2.9 min (1,620 k-points) and 6.5 min (3,456 k-points) on 16 vCPUs (Intel Xeon).", "r²SCAN single point (6 atoms, 768 k-points, spin-polarised): 1.8 min on 16 vCPUs (Intel Xeon).", "Together these used 3.0 vCPU-hours."]}}